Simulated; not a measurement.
{"formula": "Sc2InSn2", "space_group": "P4/mbm", "property": "optical response and colour of a metal", "method": {"name": "r²SCAN", "program": "dft", "known_error": "In our tests on 21 metals, its reflectance near 633 nm missed the measured one by 4 percentage points in the median, but by 19 to 28 in copper, TiN and AuAl₂, and in an earlier test by 38 in VN."}, "notes": ["The spectrum is that of independent particles, without local fields or spin–orbit coupling. The free electrons' damping isn't calculated, but taken as 0.1 eV. The transitions between bands are smeared by 0.1 eV, and their lifetimes, which would smooth peaks and dips, are left out.", "A reflectance is a flat surface's at normal incidence, and the colour is that of its mirror reflection in daylight. They and ε are means over polarisations. The film is free-standing and has that mean ε, and the sunlight is AM1.5G. The sphere is far smaller than the wavelength, and a value for a range is a mean over photon energy. The dip is the lowest clear local minimum from 390 to 750 nm, and its place is only rough.", "The lowest plasmon is taken as the first energy at which ε₁ rises through zero with an ε₂ under 2, or under 5 if that zero is sharp. The strongest peak of energy loss can lie far higher. Over 8 eV ε₁ often grazes zero, so the plasmon can be many eV wide, and another zero could have counted. Its energy hasn't been tested against measurement."], "values": {"unscreened_plasma_energy_of_free_electrons_eV": 3.37, "least_unscreened_plasma_energy_over_polarisations_eV": 2.98, "polarisation_of_plasmon_and_onset": "across c", "lowest_plasmon_eV": 13.52, "interband_onset_eV": null, "reflectance_percent": {"450 nm": 55, "550 nm": 59, "633 nm": 55, "650 nm": 55}, "permittivity_at_633_nm": {"ε1": 3.2, "ε2": 25}, "dip_in_reflectance": {"wavelength_nm": 390, "reflectance_percent": 53}, "interband_ε2": {"0.5 eV": 48, "0.75 eV": 43, "1 eV": 32, "1.25 eV": 29, "1.5 eV": 29, "2 eV": 25, "3 eV": 16, "5 eV": 8.7}, "colour_CIELAB": {"L*": 80, "a*": -2, "b*": 2, "C*": 3}, "sunlight_absorbed_by_an_opaque_piece_percent": 42, "daylight_through_a_10_nm_film_percent": 17, "width_of_hyperbolic_range_eV": 0.0, "absorption_of_a_small_sphere_in_water_um2_per_um3": {"400 to 700 nm": 13, "700 to 1350 nm": 4.5}, "mean_interband_ε2_from_800_to_2500_nm": 35}, "structure": {"cell": {"a": 7.584, "c": 4.149}, "sites": [["Sc", "4g", 0.1718, 0.6718, 0], ["In", "2b", 0, 0, 0.5], ["Sn", "4h", 0.3669, 0.8669, 0.5]], "relaxed_in": "r²SCAN", "starting_structure": "a guess, made by putting other elements into a known structure and scaling its cell"}, "ground_state": {"method": "r²SCAN", "program": "dft", "energy_above_hull_meV_per_atom": 137, "magnetic_order": "none"}, "notes_on_the_results": {"notes": ["The free electrons' plasma energy is 3.37 eV (3.6 across c and 3.0 along c). The plasmon is given for light polarised across c, where the crystal conducts best. That polarisation's ε₁ first rises through zero at 0.91 eV, but with an ε₂ of 41 that is too damped to count as a plasmon. The lowest zero that is sharp, or has little loss, is the plasmon at 13.52 eV.", "For light polarised across c, the ε₂ of the transitions between bands is already over 1 at 0.3 eV, the lowest energy that is looked at, so no onset is given. A clear window, in which it stays under 1 just above the plasmon, is looked for only where the plasmon lies under 5 eV.", "At 633 nm, depending on the polarisation, it reflects 57% across c and 51% along c, a contrast of 6 points.", "The absorption of a small sphere of it in water has no strong, clear peak between 0.5 and 5 eV, but rises to 59 μm² per μm³ by 5 eV. The sphere's plasmon needs ε₁ near −3.5 and a small ε₂.", "From 3.13 eV to 4.01 eV, ε₁ is negative for one polarisation and positive for another, and that is the widest of several such stretches. But to count as hyperbolic it has to be larger in size than ε₂ in both, and no such range is 0.05 eV wide. Within that stretch it comes nearest at 3.80 eV, where ε is −7.5 + 13i across c and 2.8 + 12i along c."]}, "run_times": {"this_property": ["r²SCAN single point with independent-particle optics (10 atoms, 252 k-points, 63-point k-mesh for the optics, 151 bands, k·p interpolation between the k-points): 86 s on 4 vCPUs (AMD EPYC)."]}}